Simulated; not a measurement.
{"formula": "Cu6SnWS8", "space_group": "F-43m", "property": "point defect", "of": {"defect": "N on S's site", "site": ["S", "16e", 0.8795, 0.8795, 0.8795]}, "method": {"name": "DD-RSH-CAM supercell at one k-point, with the atoms held where r²SCAN left them after a search in PBEsol, and corrected for its size", "program": "VASP 6.6.1, with our DFT code for the band gap and the permittivities, and pydefect 0.10.1 for the correction", "known_error": "Four deep acceptors' levels were 0.4 to 1.2 eV deeper than measured."}, "notes": ["Only the nearest neighbours are listed, so longer bonds may be left out.", "The remaining notes are on the crystal's structure and ground state.", "r²SCAN puts Cu's and Ag's filled d levels too high, so such a compound's gap is typically 0.6 to 1.1 eV too narrow, and can close."], "caution": "Some of these results are doubtful; see the notes after them.", "structure": {"cell": {"a": 10.808}, "sites": [["Cu", "24f", 0.2515, 0, 0], ["Sn", "4c", 0.25, 0.25, 0.25], ["W", "4a", 0, 0, 0], ["S", "16e", 0.3803, 0.3803, 0.3803], ["S", "16e", 0.8795, 0.8795, 0.8795]], "relaxed_in": "r²SCAN", "starting_structure": "a calculated one from the Materials Cloud three-dimensional crystals database, as copied in the data set Massive Atomic Diversity"}, "values": {"host_band_gap_eV": 2.18, "stable_charges": [0, -1], "transition_levels": [{"charges": "0/-1", "above_valence_band_eV": 1.12, "below_conduction_band_eV": 1.05}]}, "ground_state": {"method": "r²SCAN", "program": "our DFT code", "energy_above_hull_meV_per_atom": 0, "magnetic_order": "none"}, "notes_on_the_results": {"notes": ["Charges from +3 to −1 were calculated, in a supercell of 64 atoms whose images lie 10.8 Å apart. There, at one mean-value k-point, away from Γ, VASP relaxed 13 defect structures with PBEsol, and then, with r²SCAN, the best at each charge that the defect held. A relaxation stops, often at its first step in the second functional, once it is predicted to gain under 4 meV more in the first or 8 meV in the second, and that gain is counted. One that runs out of steps may have up to 50 meV left. The size correction (after Kumagai and Oba) uses a static permittivity of 8.4. Of two sites it is on the one that is lowest at a charge of −1, by 0.86 eV in PBEsol. Its other charges were started only there, and on another site its levels may differ.", "VASP then ran DD-RSH-CAM on three of the defect's structures and on the perfect cell, with the atoms held. Those are the states that were stable in r²SCAN or might become so, and the hybrid hasn't tested any other charge. The valence-band top is the perfect cell's highest level, moved by r²SCAN's step from its k-point to the true top, and the gap of 2.2 eV is DD-RSH-CAM's by our DFT code. These values leave out spin–orbit coupling, which narrows the ground state's gap by 0.03 eV. DD-RSH-CAM's share of exact exchange falls from 100% at short range to 14% at long range, which is the inverse of the crystal's electronic permittivity, and is half way between at 0.4 Å. Where a band edge is made of d levels whose shell isn't full, DD-RSH-CAM's gap can be far too wide: by 1 to 3 eV in the monoxides from MnO to NiO (Liu et al., 2020, J. Phys.: Condens. Matter 32, 015502). In our tests it is 0.7 eV too wide in TiO₂, whose shell is empty, and in LiCoO₂, whose cobalt has no moment, it is 6.5 eV where HSE06 gives 4.2. In our tests DD-RSH-CAM gives Cu₂O its measured gap, but makes those of CuCl, CuBr and CuI 0.5 to 0.8 eV too wide.", "As the Fermi level rises through the gap, the defect's charge goes from 0 to −1. (0/−1) lies 1.12 eV above the valence-band top and 1.05 eV below the conduction-band bottom. No positive state was found to be stable in the gap (though the crossing (+1/0) lies only 0.50 eV inside the valence band).", "Counting from the valence-band top, the study from r²SCAN's energies, in HSE06's gap of 1.6 eV, has (0/−1) at 0.23 eV. That puts (0/−1) 1.37 eV below HSE06's conduction-band bottom.", "At a charge of −1, it has 1 W at 1.82 Å and 3 Cu at 2.06 Å, where S had 1 W at 2.26 Å and 3 Cu at 2.32 Å, and lies 0.5 Å off the site. At a charge of 0, with one unpaired electron and 88% of the atoms' spin on one Cu, it has 1 W at 1.82 Å and 3 Cu at 2.07 Å, where S had 1 W at 2.26 Å and 3 Cu at 2.32 Å, and lies 0.5 Å off the site.", "At a charge of +1, DD-RSH-CAM leaves a force of 1.5 eV/Å, net of any in the perfect cell, on an atom of a localised state that misses being stable by 0.50 eV, so that state might gain up to some tenths of an eV by relaxing.", "The remaining notes are on the crystal's structure and ground state.", "Learned potentials relaxed some other structures of this formula and put them higher, and DFT didn't calculate them, so one may still be lower."]}, "run_times": {"this_property": ["Our DFT code, r²SCAN DFPT permittivity and Born charges with their ground state (16 atoms, 5×5×5 k-mesh, further k-points of its own for the field's response): 37 s on 16 vCPUs (AMD EPYC).", "Our DFT code, RPA@r²SCAN dielectric matrix at one q-point with its ground state (16 atoms, 1 k-point, 1,317 empty bands, 150 eV screening cutoff): 26 s on 16 vCPUs (AMD EPYC).", "Our DFT code, DD-RSH-CAM single point (16 atoms, 4×4×4 k-mesh): 72 s on 16 vCPUs (AMD EPYC).", "Our DFT code, r²SCAN single point (16 atoms, 3×3×3 k-mesh): 11 s on 4 vCPUs (AMD EPYC).", "Our DFT code, HSE06 single point (16 atoms, 4×4×4 k-mesh): 38 s on 16 vCPUs (AMD EPYC).", "Our DFT code, r²SCAN single point with band energies (16 atoms, 4×4×4 k-mesh, bands at 4 k-points): 13 s on 4 vCPUs (AMD EPYC).", "Our DFT code, r²SCAN DFPT Γ-point phonons, permittivity and Born charges with their ground state (16 atoms, 5×5×5 k-mesh, further k-points of its own for the field's response): 98 s on 16 vCPUs (AMD EPYC).", "pydefect, finite-size charge corrections, 15 runs: 2 to 3 s each on 4 vCPUs (AMD EPYC), summing to 32 s.", "Its runs, timed or not, include those on the perfect crystal, and the semilocal search for the defect's structures."]}}